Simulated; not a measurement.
{"material": "amorphous Mg₀.₇P₀.₃O₁.₄₅ on GaN", "family": "amorphous insulators on GaN and silicon carbide", "design": {"channel": "GaN", "host": "Mg", "guest": "P", "share": 0.3, "nitrogen": 0}, "what": "one periodic stack of amorphous Mg₀.₇P₀.₃O₁.₄₅ and GaN(0001), with two interfaces", "formula": "Ga120Mg37H18N120O86P16", "method": "Quenched from the melt with the learned potential PET-MAD, and partly relaxed in r²SCAN with the channel's inner planes held. The barriers use this stack's line-up, HSE06 edges for the channel, and dielectric-dependent PBE0 edges for the vibrating glass. The channel is two mirrored halves, whose backs are capped with hydrogen and face each other across a gap.", "check_against_measurements": {"summary": "Barriers for holes were compared with 18 photoemission values from three groups, mostly of simple oxides on GaN. A change of insulator within one group's values was 0.63 eV off, against 1.03 eV for predicting no change, but among the metal oxides alone it was hardly better than predicting no change. Barriers for electrons failed the same check (1.6 eV off, no better than no change), and oxynitrides, the interface's own dipole and the other properties are unchecked.", "properties": {"barrier for holes": {"bar": "missed, with an error in a change of 0.63 eV, where 0.5 was allowed and predicting no change gives 1.03", "least_change_taken_as_resolved": "0.65 eV"}}, "failed": {"barrier for electrons": "an error in a change of 1.63 eV, against a bar of 0.50 and 1.60 for predicting no change"}}, "known_limit": "Against 12 measured cases on GaN and SiC, ten of this method's conduction edges were within about 0.8 eV, as often high as low. MgO's was about 3 eV too low, and that of an oxide of Al and Ti 1.5 eV too high. So a change in the barrier for electrons between insulators was no better than predicting none.", "caveats": ["By our own rule, a cell is partly crystallised if its cations' strongest Bragg peak is over half a perfect crystal's. Glassy ones have 0.15 to 0.4 of it, and some lie between.", "The hybrid's gaps of these glasses can miss those of real films by about 2 eV either way. Silica's is 9.9 eV against a measured 8.9 (Afanas'ev and Stesmans, 2000), and MgO's barriers on GaN are 2.3 eV for holes and 0.1 for electrons, against a measured 1.2 and 2.8 (Supardan and colleagues, 2019)."], "why_null": "On GaN, this method put the conduction edge about 3 eV too low for MgO, and 1.5 eV too high for an oxide of Al and Ti, so it gives no barrier for electrons for insulators like those.", "against_photoemission": "This very pair wasn't compared. In the check's MgO on GaN, the insulator's conduction edge over the channel's valence edge is 2.91 eV below one group's measured value, and the barrier for holes is 1.12 eV above one group's measured value. This design may miss by another amount.", "quench_ps": 13.8, "partly_crystallised": false, "strongest_bragg_peak_of_the_cations": 0.181, "barriers_ev": {"electrons": null, "holes": 1.657}, "r2scan_gap_at_one_k_point_ev": 1.678, "largest_force_left_ev_angstrom": 0.106, "structure_from_learned_potential": {"lattice_angstrom": [[9.567, 5.524, 0.0], [-9.567, 5.524, 0.0], [0.0, 0.0, 46.924]], "sites_fractional": [["Ga", 0.0045, 0.5014, 0.5992], ["Ga", 0.1704, 0.8331, 0.6008], ["Ga", 0.0027, 0.9991, 0.5932], ["Ga", 0.1628, 0.3301, 0.5968], ["Ga", 0.3419, 0.6645, 0.5986], ["Ga", 0.3352, 0.1645, 0.5974], ["Ga", 0.4996, 0.4973, 0.5952], ["Ga", 0.6759, 0.8361, 0.5955], ["Ga", 0.5022, 0.0014, 0.5984], ["Ga", 0.669, 0.3317, 0.5981], ["Ga", 0.8371, 0.6673, 0.5953], ["Ga", 0.8331, 0.1678, 0.5994], ["N", 0.1746, 0.6674, 0.5862], ["N", 0.333, 0.997, 0.5844], ["N", 0.1697, 0.1662, 0.5835], ["N", 0.3331, 0.4974, 0.5837], ["N", 0.5054, 0.8315, 0.5852], ["N", 0.5019, 0.3322, 0.584], ["N", 0.6684, 0.6655, 0.5839], ["N", 0.8372, 0.0041, 0.5831], ["N", 0.667, 0.1659, 0.5837], ["N", 0.8377, 0.5012, 0.5846], ["N", 0.0054, 0.8319, 0.5832], ["N", 0.9975, 0.3338, 0.5841], ["Ga", 0.1675, 0.6669, 0.5436], ["Ga", 0.3329, 0.999, 0.543], ["Ga", 0.1681, 0.1675, 0.5419], ["Ga", 0.3327, 0.4999, 0.5422], ["Ga", 0.5, 0.8333, 0.5428], ["Ga", 0.5004, 0.3324, 0.5424], ["Ga", 0.6669, 0.6665, 0.5418], ["Ga", 0.8336, 0.0018, 0.5418], ["Ga", 0.6668, 0.1664, 0.5427], ["Ga", 0.834, 0.4993, 0.5427], ["Ga", 0.0018, 0.8329, 0.5419], ["Ga", 0.9988, 0.3332, 0.5428], ["N", 0.0, 0.5, 0.5289], ["N", 0.1667, 0.8333, 0.5289], ["N", 0.0, 0.0, 0.5289], ["N", 0.1667, 0.3333, 0.5289], ["N", 0.3333, 0.6667, 0.5289], ["N", 0.3333, 0.1667, 0.5289], ["N", 0.5, 0.5, 0.5289], ["N", 0.6667, 0.8333, 0.5289], ["N", 0.5, 0.0, 0.5289], ["N", 0.6667, 0.3333, 0.5289], ["N", 0.8333, 0.6667, 0.5289], ["N", 0.8333, 0.1667, 0.5289], ["Ga", 0.0, 0.5, 0.4872], ["Ga", 0.1667, 0.8333, 0.4872], ["Ga", 0.0, 0.0, 0.4872], ["Ga", 0.1667, 0.3333, 0.4872], ["Ga", 0.3333, 0.6667, 0.4872], ["Ga", 0.3333, 0.1667, 0.4872], ["Ga", 0.5, 0.5, 0.4872], ["Ga", 0.6667, 0.8333, 0.4872], ["Ga", 0.5, 0.0, 0.4872], ["Ga", 0.6667, 0.3333, 0.4872], ["Ga", 0.8333, 0.6667, 0.4872], ["Ga", 0.8333, 0.1667, 0.4872], ["N", 0.1667, 0.6667, 0.4736], ["N", 0.3333, 1.0, 0.4736], ["N", 0.1667, 0.1667, 0.4736], ["N", 0.3333, 0.5, 0.4736], ["N", 0.5, 0.8333, 0.4736], ["N", 0.5, 0.3333, 0.4736], ["N", 0.6667, 0.6667, 0.4736], ["N", 0.8333, 1.0, 0.4736], ["N", 0.6667, 0.1667, 0.4736], ["N", 0.8333, 0.5, 0.4736], ["N", 0.0, 0.8333, 0.4736], ["N", 1.0, 0.3333, 0.4736], ["Ga", 0.1667, 0.6667, 0.4319], ["Ga", 0.3333, 1.0, 0.4319], ["Ga", 0.1667, 0.1667, 0.4319], ["Ga", 0.3333, 0.5, 0.4319], ["Ga", 0.5, 0.8333, 0.4319], ["Ga", 0.5, 0.3333, 0.4319], ["Ga", 0.6667, 0.6667, 0.4319], ["Ga", 0.8333, 1.0, 0.4319], ["Ga", 0.6667, 0.1667, 0.4319], ["Ga", 0.8333, 0.5, 0.4319], ["Ga", 0.0, 0.8333, 0.4319], ["Ga", 1.0, 0.3333, 0.4319], ["N", 0.0, 0.5, 0.4182], ["N", 0.1667, 0.8333, 0.4182], ["N", 0.0, 0.0, 0.4182], ["N", 0.1667, 0.3333, 0.4182], ["N", 0.3333, 0.6667, 0.4182], ["N", 0.3333, 0.1667, 0.4182], ["N", 0.5, 0.5, 0.4182], ["N", 0.6667, 0.8333, 0.4182], ["N", 0.5, 0.0, 0.4182], ["N", 0.6667, 0.3333, 0.4182], ["N", 0.8333, 0.6667, 0.4182], ["N", 0.8333, 0.1667, 0.4182], ["Ga", 0.0, 0.5, 0.3765], ["Ga", 0.1667, 0.8333, 0.3765], ["Ga", 0.0, 0.0, 0.3765], ["Ga", 0.1667, 0.3333, 0.3765], ["Ga", 0.3333, 0.6667, 0.3765], ["Ga", 0.3333, 0.1667, 0.3765], ["Ga", 0.5, 0.5, 0.3765], ["Ga", 0.6667, 0.8333, 0.3765], ["Ga", 0.5, 0.0, 0.3765], ["Ga", 0.6667, 0.3333, 0.3765], ["Ga", 0.8333, 0.6667, 0.3765], ["Ga", 0.8333, 0.1667, 0.3765], ["N", 0.1667, 0.6667, 0.3629], ["N", 0.3333, 1.0, 0.3629], ["N", 0.1667, 0.1667, 0.3629], ["N", 0.3333, 0.5, 0.3629], ["N", 0.5, 0.8333, 0.3629], ["N", 0.5, 0.3333, 0.3629], ["N", 0.6667, 0.6667, 0.3629], ["N", 0.8333, 1.0, 0.3629], ["N", 0.6667, 0.1667, 0.3629], ["N", 0.8333, 0.5, 0.3629], ["N", 0.0, 0.8333, 0.3629], ["N", 1.0, 0.3333, 0.3629], ["H", 0.3333, 1.0, 0.3412], ["H", 0.1667, 0.1667, 0.3412], ["H", 0.3333, 0.5, 0.3412], ["H", 0.5, 0.8333, 0.3412], ["H", 0.6667, 0.6667, 0.3412], ["H", 0.6667, 0.1667, 0.3412], ["H", 0.8333, 0.5, 0.3412], ["H", 0.0, 0.8333, 0.3412], ["H", 1.0, 0.3333, 0.3412], ["Ga", 0.0014, 0.5044, 0.9986], ["Ga", 0.1709, 0.8377, 0.0032], ["Ga", 0.0018, 0.0031, 0.0005], ["Ga", 0.1683, 0.3367, 0.0005], ["Ga", 0.3355, 0.6713, 0.9994], ["Ga", 0.3346, 0.1692, 0.0027], ["Ga", 0.5004, 0.5031, 0.9991], ["Ga", 0.6673, 0.8351, 0.9991], ["Ga", 0.4978, 0.0025, 0.003], ["Ga", 0.6689, 0.3364, 0.9972], ["Ga", 0.8364, 0.6707, 0.9986], ["Ga", 0.8344, 0.1695, 0.9988], ["N", 0.1678, 0.6694, 0.0141], ["N", 0.3341, 0.0032, 0.016], ["N", 0.1682, 0.1697, 0.0143], ["N", 0.3352, 0.5032, 0.0138], ["N", 0.5027, 0.8374, 0.0138], ["N", 0.5032, 0.3365, 0.0131], ["N", 0.6696, 0.6696, 0.0128], ["N", 0.8325, 0.0026, 0.0136], ["N", 0.6677, 0.1702, 0.0128], ["N", 0.8341, 0.5035, 0.0126], ["N", 0.0012, 0.8347, 0.0136], ["N", 0.9995, 0.3363, 0.013], ["Ga", 0.1667, 0.666, 0.0554], ["Ga", 0.3334, 0.0004, 0.0569], ["Ga", 0.1665, 0.1672, 0.0557], ["Ga", 0.3339, 0.5004, 0.0551], ["Ga", 0.5005, 0.8331, 0.0554], ["Ga", 0.5017, 0.3347, 0.0549], ["Ga", 0.6673, 0.6671, 0.0547], ["Ga", 0.8327, 0.0004, 0.055], ["Ga", 0.6679, 0.1684, 0.0549], ["Ga", 0.8336, 0.5006, 0.0545], ["Ga", 0.9992, 0.833, 0.0554], ["Ga", 0.9998, 0.3338, 0.0548], ["N", 0.0, 0.5, 0.069], ["N", 0.1667, 0.8333, 0.069], ["N", 0.0, 0.0, 0.069], ["N", 0.1667, 0.3333, 0.069], ["N", 0.3333, 0.6667, 0.069], ["N", 0.3333, 0.1667, 0.069], ["N", 0.5, 0.5, 0.069], ["N", 0.6667, 0.8333, 0.069], ["N", 0.5, 0.0, 0.069], ["N", 0.6667, 0.3333, 0.069], ["N", 0.8333, 0.6667, 0.069], ["N", 0.8333, 0.1667, 0.069], ["Ga", 0.0, 0.5, 0.1107], ["Ga", 0.1667, 0.8333, 0.1107], ["Ga", 0.0, 0.0, 0.1107], ["Ga", 0.1667, 0.3333, 0.1107], ["Ga", 0.3333, 0.6667, 0.1107], ["Ga", 0.3333, 0.1667, 0.1107], ["Ga", 0.5, 0.5, 0.1107], ["Ga", 0.6667, 0.8333, 0.1107], ["Ga", 0.5, 0.0, 0.1107], ["Ga", 0.6667, 0.3333, 0.1107], ["Ga", 0.8333, 0.6667, 0.1107], ["Ga", 0.8333, 0.1667, 0.1107], ["N", 0.1667, 0.6667, 0.1243], ["N", 0.3333, 1.0, 0.1243], ["N", 0.1667, 0.1667, 0.1243], ["N", 0.3333, 0.5, 0.1243], ["N", 0.5, 0.8333, 0.1243], ["N", 0.5, 0.3333, 0.1243], ["N", 0.6667, 0.6667, 0.1243], ["N", 0.8333, 1.0, 0.1243], ["N", 0.6667, 0.1667, 0.1243], ["N", 0.8333, 0.5, 0.1243], ["N", 0.0, 0.8333, 0.1243], ["N", 1.0, 0.3333, 0.1243], ["Ga", 0.1667, 0.6667, 0.166], ["Ga", 0.3333, 1.0, 0.166], ["Ga", 0.1667, 0.1667, 0.166], ["Ga", 0.3333, 0.5, 0.166], ["Ga", 0.5, 0.8333, 0.166], ["Ga", 0.5, 0.3333, 0.166], ["Ga", 0.6667, 0.6667, 0.166], ["Ga", 0.8333, 1.0, 0.166], ["Ga", 0.6667, 0.1667, 0.166], ["Ga", 0.8333, 0.5, 0.166], ["Ga", 0.0, 0.8333, 0.166], ["Ga", 1.0, 0.3333, 0.166], ["N", 0.0, 0.5, 0.1797], ["N", 0.1667, 0.8333, 0.1797], ["N", 0.0, 0.0, 0.1797], ["N", 0.1667, 0.3333, 0.1797], ["N", 0.3333, 0.6667, 0.1797], ["N", 0.3333, 0.1667, 0.1797], ["N", 0.5, 0.5, 0.1797], ["N", 0.6667, 0.8333, 0.1797], ["N", 0.5, 0.0, 0.1797], ["N", 0.6667, 0.3333, 0.1797], ["N", 0.8333, 0.6667, 0.1797], ["N", 0.8333, 0.1667, 0.1797], ["Ga", 0.0, 0.5, 0.2214], ["Ga", 0.1667, 0.8333, 0.2214], ["Ga", 0.0, 0.0, 0.2214], ["Ga", 0.1667, 0.3333, 0.2214], ["Ga", 0.3333, 0.6667, 0.2214], ["Ga", 0.3333, 0.1667, 0.2214], ["Ga", 0.5, 0.5, 0.2214], ["Ga", 0.6667, 0.8333, 0.2214], ["Ga", 0.5, 0.0, 0.2214], ["Ga", 0.6667, 0.3333, 0.2214], ["Ga", 0.8333, 0.6667, 0.2214], ["Ga", 0.8333, 0.1667, 0.2214], ["N", 0.1667, 0.6667, 0.235], ["N", 0.3333, 1.0, 0.235], ["N", 0.1667, 0.1667, 0.235], ["N", 0.3333, 0.5, 0.235], ["N", 0.5, 0.8333, 0.235], ["N", 0.5, 0.3333, 0.235], ["N", 0.6667, 0.6667, 0.235], ["N", 0.8333, 1.0, 0.235], ["N", 0.6667, 0.1667, 0.235], ["N", 0.8333, 0.5, 0.235], ["N", 0.0, 0.8333, 0.235], ["N", 1.0, 0.3333, 0.235], ["H", 0.3333, 1.0, 0.2568], ["H", 0.1667, 0.1667, 0.2568], ["H", 0.3333, 0.5, 0.2568], ["H", 0.5, 0.8333, 0.2568], ["H", 0.6667, 0.6667, 0.2568], ["H", 0.6667, 0.1667, 0.2568], ["H", 0.8333, 0.5, 0.2568], ["H", 0.0, 0.8333, 0.2568], ["H", 1.0, 0.3333, 0.2568], ["O", 0.1016, 0.1181, 0.6905], ["Mg", 0.4775, 0.6801, 0.9355], ["O", 0.3993, 0.1162, 0.777], ["O", 0.4738, 0.4809, 0.8616], ["O", 0.3932, 0.776, 0.8213], ["P", 0.9913, 0.5129, 0.892], ["P", 0.9973, 0.1337, 0.7819], ["O", 0.0624, 0.2934, 0.7794], ["P", 0.6884, 0.2258, 0.8123], ["O", 0.301, 0.0657, 0.6911], ["O", 0.6201, 0.5253, 0.9045], ["Mg", 0.1933, 0.3901, 0.89], ["P", 0.2105, 0.1035, 0.709], ["Mg", 0.8638, 0.2357, 0.7515], ["O", 0.8895, 0.3731, 0.6923], ["O", 0.0183, 0.5264, 0.9597], ["O", 0.0033, 0.1072, 0.8608], ["Mg", 0.5387, 0.7368, 0.8153], ["Mg", 0.1346, 0.065, 0.8341], ["Mg", 0.1612, 0.4645, 0.6573], ["O", 0.6878, 0.981, 0.8661], ["P", 0.8615, 0.8489, 0.6467], ["Mg", 0.3843, 0.4261, 0.7173], ["O", 0.768, 0.9935, 0.6984], ["O", 0.1058, 0.196, 0.9078], ["O", 0.4, 0.8041, 0.7575], ["O", 0.8265, 0.1644, 0.9585], ["O", 0.2824, 0.2289, 0.7289], ["O", 0.8081, 0.1613, 0.6378], ["O", 0.105, 0.0894, 0.7899], ["O", 0.5905, 0.5201, 0.7323], ["Mg", 0.03, 0.6919, 0.8027], ["O", 0.3346, 0.4526, 0.6769], ["O", 0.3055, 0.2827, 0.8291], ["P", 0.8292, 0.7285, 0.8279], ["O", 0.886, 0.9705, 0.9081], ["O", 0.5766, 0.7291, 0.7727], ["P", 0.3338, 0.0081, 0.9505], ["P", 0.0196, 0.0556, 0.8908], ["Mg", 0.6555, 0.9956, 0.6559], ["Mg", 0.3799, 0.9285, 0.8395], ["P", 0.6314, 0.426, 0.7127], ["Mg", 0.0019, 0.1642, 0.9449], ["O", 0.1291, 0.8168, 0.7709], ["O", 0.3269, 0.51, 0.9171], ["O", 0.7311, 0.856, 0.6361], ["O", 0.5703, 0.8025, 0.724], ["Mg", 0.5635, 0.1633, 0.756], ["O", 0.6712, 0.3426, 0.6367], ["O", 0.2416, 0.4555, 0.8502], ["Mg", 0.8394, 0.1037, 0.8423], ["Mg", 0.2816, 0.7894, 0.7886], ["O", 0.0963, 0.9742, 0.8856], ["O", 0.3345, 0.1396, 0.9628], ["Mg", 0.7902, 0.2972, 0.9331], ["O", 0.1424, 0.3107, 0.6348], ["O", 0.5629, 0.0813, 0.8173], ["O", 0.1654, 0.3323, 0.9611], ["O", 0.6847, 0.3511, 0.9583], ["Mg", 0.6733, 0.5085, 0.9436], ["O", 0.1651, 0.8291, 0.6401], ["O", 0.992, 0.9807, 0.6343], ["O", 0.4913, 0.9833, 0.6364], ["Mg", 0.0109, 0.6702, 0.6601], ["O", 0.5712, 0.3204, 0.8717], ["O", 0.7496, 0.5313, 0.6939], ["Mg", 0.5048, 0.3248, 0.6531], ["Mg", 0.2, 0.6126, 0.8343], ["O", 0.6794, 0.1173, 0.9096], ["O", 0.4957, 0.4914, 0.6358], ["O", 0.1508, 0.5143, 0.6958], ["O", 0.6429, 0.3369, 0.8166], ["Mg", 0.641, 0.9933, 0.9442], ["O", 0.474, 0.9942, 0.8763], ["O", 0.3296, 0.0093, 0.9191], ["Mg", 0.8378, 0.8531, 0.9433], ["O", 0.9931, 0.003, 0.9623], ["O", 0.5058, 0.5021, 0.9599], ["O", 0.9717, 0.8623, 0.8323], ["O", 0.0476, 0.6672, 0.9022], ["O", 0.9998, 0.4422, 0.7395], ["O", 0.8815, 0.0749, 0.804], ["O", 0.5012, 0.3502, 0.6935], ["Mg", 0.9248, 0.973, 0.7178], ["O", 0.3105, 0.0633, 0.8436], ["O", 0.546, 0.8622, 0.9106], ["P", 0.4705, 0.7225, 0.7507], ["Mg", 0.1822, 0.512, 0.9437], ["P", 0.5972, 0.987, 0.8895], ["Mg", 0.7658, 0.4162, 0.8548], ["Mg", 0.1588, 0.4842, 0.7664], ["O", 0.4678, 0.0054, 0.9621], ["O", 0.0201, 0.6366, 0.7047], ["O", 0.3623, 0.5693, 0.743], ["O", 0.331, 0.1634, 0.637], ["O", 0.384, 0.2968, 0.9015], ["O", 0.7075, 0.7523, 0.8303], ["O", 0.9315, 0.0864, 0.7516], ["P", 0.0136, 0.4908, 0.708], ["Mg", 0.0197, 0.7685, 0.7356], ["O", 0.6558, 0.3279, 0.7308], ["O", 0.8753, 0.8429, 0.6784], ["O", 0.6617, 0.8343, 0.9592], ["O", 0.8331, 0.4272, 0.8982], ["O", 0.0064, 0.5047, 0.6392], ["P", 0.633, 0.965, 0.7132], ["Mg", 0.7154, 0.6671, 0.7643], ["O", 0.8366, 0.6258, 0.8496], ["O", 0.016, 0.5124, 0.8602], ["O", 0.804, 0.2634, 0.8349], ["O", 0.8483, 0.6843, 0.957], ["Mg", 0.7178, 0.6913, 0.7015], ["Mg", 0.8266, 0.333, 0.6537], ["Mg", 0.338, 0.9892, 0.6564], ["O", 0.0577, 0.4381, 0.908], ["O", 0.116, 0.9759, 0.7285], ["Mg", 0.2085, 0.02, 0.7675], ["O", 0.1341, 0.5898, 0.7947], ["O", 0.5666, 0.6705, 0.6747], ["O", 0.8319, 0.6692, 0.7974], ["Mg", 0.3833, 0.1138, 0.8829], ["O", 0.6609, 0.065, 0.7379], ["O", 0.3369, 0.6768, 0.9613], ["Mg", 0.3368, 0.3618, 0.9387], ["Mg", 0.4316, 0.1991, 0.815], ["P", 0.3569, 0.4337, 0.8365], ["O", 0.427, 0.5312, 0.8122], ["P", 0.4443, 0.5655, 0.6576], ["Mg", 0.0307, 0.6963, 0.944], ["O", 0.8432, 0.7766, 0.7343], ["Mg", 0.0525, 0.79, 0.8652], ["P", 0.5164, 0.4077, 0.886], ["O", 0.1993, 0.8711, 0.9621], ["O", 0.535, 0.965, 0.6909], ["Mg", 0.1561, 0.1599, 0.651], ["O", 0.7406, 0.2383, 0.7813], ["O", 0.1655, 0.7746, 0.8355], ["O", 0.3629, 0.6237, 0.6397], ["O", 0.857, 0.7131, 0.6354]]}, "structure_after_r2scan": {"lattice_angstrom": [[9.567, 5.524, 0.0], [-9.567, 5.524, 0.0], [0.0, 0.0, 46.924]], "sites_fractional": [["Ga", 0.0035, 0.5001, 0.5995], ["Ga", 0.1698, 0.832, 0.6012], ["Ga", 0.002, 0.9982, 0.5937], ["Ga", 0.1622, 0.3287, 0.5971], ["Ga", 0.3402, 0.6638, 0.5986], ["Ga", 0.3348, 0.1636, 0.5977], ["Ga", 0.4984, 0.497, 0.5956], ["Ga", 0.6748, 0.8355, 0.5957], ["Ga", 0.5015, 0.0007, 0.5986], ["Ga", 0.6675, 0.3311, 0.5982], ["Ga", 0.8363, 0.6667, 0.5959], ["Ga", 0.8317, 0.1663, 0.5997], ["N", 0.1734, 0.6665, 0.5862], ["N", 0.3322, 0.9962, 0.5845], ["N", 0.1688, 0.1649, 0.5836], ["N", 0.3321, 0.4967, 0.5837], ["N", 0.5046, 0.8308, 0.5852], ["N", 0.5007, 0.3322, 0.584], ["N", 0.6677, 0.6648, 0.584], ["N", 0.8369, 0.0033, 0.5832], ["N", 0.6663, 0.1655, 0.5837], ["N", 0.8371, 0.501, 0.5848], ["N", 0.0045, 0.8312, 0.5835], ["N", 0.997, 0.3327, 0.5843], ["Ga", 0.1674, 0.6669, 0.5437], ["Ga", 0.3328, 0.999, 0.5432], ["Ga", 0.1679, 0.1673, 0.5422], ["Ga", 0.3325, 0.4997, 0.5423], ["Ga", 0.5, 0.8333, 0.5429], ["Ga", 0.5002, 0.3324, 0.5425], ["Ga", 0.6669, 0.6664, 0.542], ["Ga", 0.8338, 0.002, 0.5419], ["Ga", 0.6667, 0.1664, 0.5428], ["Ga", 0.8341, 0.4994, 0.5429], ["Ga", 0.0018, 0.8328, 0.5422], ["Ga", 0.9987, 0.3331, 0.543], ["N", 0.0, 0.5, 0.5289], ["N", 0.1667, 0.8333, 0.5289], ["N", 0.0, 0.0, 0.5289], ["N", 0.1667, 0.3333, 0.5289], ["N", 0.3333, 0.6667, 0.5289], ["N", 0.3333, 0.1667, 0.5289], ["N", 0.5, 0.5, 0.5289], ["N", 0.6667, 0.8333, 0.5289], ["N", 0.5, 0.0, 0.5289], ["N", 0.6667, 0.3333, 0.5289], ["N", 0.8333, 0.6667, 0.5289], ["N", 0.8333, 0.1667, 0.5289], ["Ga", 0.0, 0.5, 0.4872], ["Ga", 0.1667, 0.8333, 0.4872], ["Ga", 0.0, 0.0, 0.4872], ["Ga", 0.1667, 0.3333, 0.4872], ["Ga", 0.3333, 0.6667, 0.4872], ["Ga", 0.3333, 0.1667, 0.4872], ["Ga", 0.5, 0.5, 0.4872], ["Ga", 0.6667, 0.8333, 0.4872], ["Ga", 0.5, 0.0, 0.4872], ["Ga", 0.6667, 0.3333, 0.4872], ["Ga", 0.8333, 0.6667, 0.4872], ["Ga", 0.8333, 0.1667, 0.4872], ["N", 0.1667, 0.6667, 0.4736], ["N", 0.3333, 1.0, 0.4736], ["N", 0.1667, 0.1667, 0.4736], ["N", 0.3333, 0.5, 0.4736], ["N", 0.5, 0.8333, 0.4736], ["N", 0.5, 0.3333, 0.4736], ["N", 0.6667, 0.6667, 0.4736], ["N", 0.8333, 1.0, 0.4736], ["N", 0.6667, 0.1667, 0.4736], ["N", 0.8333, 0.5, 0.4736], ["N", 0.0, 0.8333, 0.4736], ["N", 1.0, 0.3333, 0.4736], ["Ga", 0.1667, 0.6667, 0.4319], ["Ga", 0.3333, 1.0, 0.4319], ["Ga", 0.1667, 0.1667, 0.4319], ["Ga", 0.3333, 0.5, 0.4319], ["Ga", 0.5, 0.8333, 0.4319], ["Ga", 0.5, 0.3333, 0.4319], ["Ga", 0.6667, 0.6667, 0.4319], ["Ga", 0.8333, 1.0, 0.4319], ["Ga", 0.6667, 0.1667, 0.4319], ["Ga", 0.8333, 0.5, 0.4319], ["Ga", 0.0, 0.8333, 0.4319], ["Ga", 1.0, 0.3333, 0.4319], ["N", 0.0, 0.5, 0.4182], ["N", 0.1667, 0.8333, 0.4182], ["N", 0.0, 0.0, 0.4182], ["N", 0.1667, 0.3333, 0.4182], ["N", 0.3333, 0.6667, 0.4182], ["N", 0.3333, 0.1667, 0.4182], ["N", 0.5, 0.5, 0.4182], ["N", 0.6667, 0.8333, 0.4182], ["N", 0.5, 0.0, 0.4182], ["N", 0.6667, 0.3333, 0.4182], ["N", 0.8333, 0.6667, 0.4182], ["N", 0.8333, 0.1667, 0.4182], ["Ga", 0.0, 0.5, 0.3765], ["Ga", 0.1667, 0.8333, 0.3765], ["Ga", 0.0, 0.0, 0.3765], ["Ga", 0.1667, 0.3333, 0.3765], ["Ga", 0.3333, 0.6667, 0.3765], ["Ga", 0.3333, 0.1667, 0.3765], ["Ga", 0.5, 0.5, 0.3765], ["Ga", 0.6667, 0.8333, 0.3765], ["Ga", 0.5, 0.0, 0.3765], ["Ga", 0.6667, 0.3333, 0.3765], ["Ga", 0.8333, 0.6667, 0.3765], ["Ga", 0.8333, 0.1667, 0.3765], ["N", 0.1667, 0.6667, 0.3629], ["N", 0.3333, 1.0, 0.3629], ["N", 0.1667, 0.1667, 0.3629], ["N", 0.3333, 0.5, 0.3629], ["N", 0.5, 0.8333, 0.3629], ["N", 0.5, 0.3333, 0.3629], ["N", 0.6667, 0.6667, 0.3629], ["N", 0.8333, 1.0, 0.3629], ["N", 0.6667, 0.1667, 0.3629], ["N", 0.8333, 0.5, 0.3629], ["N", 0.0, 0.8333, 0.3629], ["N", 1.0, 0.3333, 0.3629], ["H", 0.3333, 1.0, 0.3412], ["H", 0.1667, 0.1667, 0.3412], ["H", 0.3333, 0.5, 0.3412], ["H", 0.5, 0.8333, 0.3412], ["H", 0.6667, 0.6667, 0.3412], ["H", 0.6667, 0.1667, 0.3412], ["H", 0.8333, 0.5, 0.3412], ["H", 0.0, 0.8333, 0.3412], ["H", 1.0, 0.3333, 0.3412], ["Ga", 0.9999, 0.5034, 0.9988], ["Ga", 0.1682, 0.8354, 0.0035], ["Ga", 0.9995, 0.0015, 0.0005], ["Ga", 0.1648, 0.3342, 0.0005], ["Ga", 0.333, 0.6691, 0.9996], ["Ga", 0.3326, 0.1677, 0.003], ["Ga", 0.4973, 0.5008, 0.9992], ["Ga", 0.6647, 0.8327, 0.9993], ["Ga", 0.4951, 0.001, 0.0029], ["Ga", 0.6663, 0.3348, 0.9978], ["Ga", 0.8335, 0.6685, 0.9986], ["Ga", 0.83, 0.1669, 0.9986], ["N", 0.1668, 0.6684, 0.0145], ["N", 0.3318, 0.0016, 0.0161], ["N", 0.1661, 0.168, 0.0143], ["N", 0.3323, 0.5007, 0.0139], ["N", 0.5006, 0.8363, 0.0137], ["N", 0.5008, 0.3349, 0.0134], ["N", 0.667, 0.6674, 0.0129], ["N", 0.8302, 0.0011, 0.0136], ["N", 0.6647, 0.1683, 0.0129], ["N", 0.8322, 0.5021, 0.0128], ["N", 0.9988, 0.833, 0.0136], ["N", 0.996, 0.3339, 0.013], ["Ga", 0.1667, 0.6659, 0.0555], ["Ga", 0.3333, 0.0002, 0.0569], ["Ga", 0.1662, 0.1671, 0.0556], ["Ga", 0.3334, 0.5, 0.0551], ["Ga", 0.5003, 0.833, 0.0553], ["Ga", 0.5013, 0.3346, 0.055], ["Ga", 0.667, 0.6668, 0.0547], ["Ga", 0.8324, 0.0003, 0.0549], ["Ga", 0.6675, 0.168, 0.0549], ["Ga", 0.8334, 0.5006, 0.0545], ["Ga", 0.9988, 0.8328, 0.0554], ["Ga", 0.9992, 0.3335, 0.0547], ["N", 0.0, 0.5, 0.069], ["N", 0.1667, 0.8333, 0.069], ["N", 0.0, 0.0, 0.069], ["N", 0.1667, 0.3333, 0.069], ["N", 0.3333, 0.6667, 0.069], ["N", 0.3333, 0.1667, 0.069], ["N", 0.5, 0.5, 0.069], ["N", 0.6667, 0.8333, 0.069], ["N", 0.5, 0.0, 0.069], ["N", 0.6667, 0.3333, 0.069], ["N", 0.8333, 0.6667, 0.069], ["N", 0.8333, 0.1667, 0.069], ["Ga", 0.0, 0.5, 0.1107], ["Ga", 0.1667, 0.8333, 0.1107], ["Ga", 0.0, 0.0, 0.1107], ["Ga", 0.1667, 0.3333, 0.1107], ["Ga", 0.3333, 0.6667, 0.1107], ["Ga", 0.3333, 0.1667, 0.1107], ["Ga", 0.5, 0.5, 0.1107], ["Ga", 0.6667, 0.8333, 0.1107], ["Ga", 0.5, 0.0, 0.1107], ["Ga", 0.6667, 0.3333, 0.1107], ["Ga", 0.8333, 0.6667, 0.1107], ["Ga", 0.8333, 0.1667, 0.1107], ["N", 0.1667, 0.6667, 0.1243], ["N", 0.3333, 1.0, 0.1243], ["N", 0.1667, 0.1667, 0.1243], ["N", 0.3333, 0.5, 0.1243], ["N", 0.5, 0.8333, 0.1243], ["N", 0.5, 0.3333, 0.1243], ["N", 0.6667, 0.6667, 0.1243], ["N", 0.8333, 1.0, 0.1243], ["N", 0.6667, 0.1667, 0.1243], ["N", 0.8333, 0.5, 0.1243], ["N", 0.0, 0.8333, 0.1243], ["N", 1.0, 0.3333, 0.1243], ["Ga", 0.1667, 0.6667, 0.166], ["Ga", 0.3333, 1.0, 0.166], ["Ga", 0.1667, 0.1667, 0.166], ["Ga", 0.3333, 0.5, 0.166], ["Ga", 0.5, 0.8333, 0.166], ["Ga", 0.5, 0.3333, 0.166], ["Ga", 0.6667, 0.6667, 0.166], ["Ga", 0.8333, 1.0, 0.166], ["Ga", 0.6667, 0.1667, 0.166], ["Ga", 0.8333, 0.5, 0.166], ["Ga", 0.0, 0.8333, 0.166], ["Ga", 1.0, 0.3333, 0.166], ["N", 0.0, 0.5, 0.1797], ["N", 0.1667, 0.8333, 0.1797], ["N", 0.0, 0.0, 0.1797], ["N", 0.1667, 0.3333, 0.1797], ["N", 0.3333, 0.6667, 0.1797], ["N", 0.3333, 0.1667, 0.1797], ["N", 0.5, 0.5, 0.1797], ["N", 0.6667, 0.8333, 0.1797], ["N", 0.5, 0.0, 0.1797], ["N", 0.6667, 0.3333, 0.1797], ["N", 0.8333, 0.6667, 0.1797], ["N", 0.8333, 0.1667, 0.1797], ["Ga", 0.0, 0.5, 0.2214], ["Ga", 0.1667, 0.8333, 0.2214], ["Ga", 0.0, 0.0, 0.2214], ["Ga", 0.1667, 0.3333, 0.2214], ["Ga", 0.3333, 0.6667, 0.2214], ["Ga", 0.3333, 0.1667, 0.2214], ["Ga", 0.5, 0.5, 0.2214], ["Ga", 0.6667, 0.8333, 0.2214], ["Ga", 0.5, 0.0, 0.2214], ["Ga", 0.6667, 0.3333, 0.2214], ["Ga", 0.8333, 0.6667, 0.2214], ["Ga", 0.8333, 0.1667, 0.2214], ["N", 0.1667, 0.6667, 0.235], ["N", 0.3333, 1.0, 0.235], ["N", 0.1667, 0.1667, 0.235], ["N", 0.3333, 0.5, 0.235], ["N", 0.5, 0.8333, 0.235], ["N", 0.5, 0.3333, 0.235], ["N", 0.6667, 0.6667, 0.235], ["N", 0.8333, 1.0, 0.235], ["N", 0.6667, 0.1667, 0.235], ["N", 0.8333, 0.5, 0.235], ["N", 0.0, 0.8333, 0.235], ["N", 1.0, 0.3333, 0.235], ["H", 0.3333, 1.0, 0.2568], ["H", 0.1667, 0.1667, 0.2568], ["H", 0.3333, 0.5, 0.2568], ["H", 0.5, 0.8333, 0.2568], ["H", 0.6667, 0.6667, 0.2568], ["H", 0.6667, 0.1667, 0.2568], ["H", 0.8333, 0.5, 0.2568], ["H", 0.0, 0.8333, 0.2568], ["H", 1.0, 0.3333, 0.2568], ["O", 0.089, 0.1169, 0.6906], ["Mg", 0.471, 0.6672, 0.9356], ["O", 0.3832, 0.1205, 0.7769], ["O", 0.4555, 0.4674, 0.8622], ["O", 0.3709, 0.7654, 0.8207], ["P", 0.9743, 0.5044, 0.8925], ["P", 0.9756, 0.1245, 0.7822], ["O", 0.0393, 0.2841, 0.7817], ["P", 0.6668, 0.2143, 0.8129], ["O", 0.2873, 0.0637, 0.6908], ["O", 0.6066, 0.5147, 0.9046], ["Mg", 0.1844, 0.3858, 0.8901], ["P", 0.1976, 0.1013, 0.7091], ["Mg", 0.8416, 0.2276, 0.752], ["O", 0.8707, 0.3687, 0.6927], ["O", 0.0213, 0.5311, 0.9605], ["O", 0.9817, 0.0937, 0.8608], ["Mg", 0.5206, 0.7311, 0.8159], ["Mg", 0.1156, 0.0583, 0.8338], ["Mg", 0.1556, 0.4588, 0.6579], ["O", 0.6632, 0.9633, 0.8657], ["P", 0.8588, 0.848, 0.647], ["Mg", 0.3715, 0.4249, 0.7182], ["O", 0.7483, 0.988, 0.6981], ["O", 0.0918, 0.1906, 0.9071], ["O", 0.3832, 0.8012, 0.7567], ["O", 0.8137, 0.1557, 0.9584], ["O", 0.27, 0.2273, 0.7286], ["O", 0.8033, 0.1574, 0.6379], ["O", 0.0838, 0.0805, 0.7898], ["O", 0.5775, 0.5222, 0.7322], ["Mg", 0.013, 0.6907, 0.8034], ["O", 0.3306, 0.457, 0.6774], ["O", 0.286, 0.2746, 0.8292], ["P", 0.8103, 0.7224, 0.8285], ["O", 0.8679, 0.9715, 0.9094], ["O", 0.5587, 0.7264, 0.7731], ["P", 0.3269, 0.0042, 0.9508], ["P", 0.0005, 0.048, 0.8911], ["Mg", 0.6512, 0.9908, 0.6568], ["Mg", 0.3542, 0.9147, 0.8397], ["P", 0.6223, 0.4292, 0.7133], ["Mg", 0.9907, 0.1583, 0.9446], ["O", 0.1139, 0.814, 0.7714], ["O", 0.3187, 0.4993, 0.9177], ["O", 0.7302, 0.8559, 0.6357], ["O", 0.554, 0.7978, 0.724], ["Mg", 0.5465, 0.1648, 0.756], ["O", 0.6677, 0.3418, 0.6367], ["O", 0.2274, 0.4504, 0.8504], ["Mg", 0.8159, 0.0854, 0.842], ["Mg", 0.2627, 0.778, 0.7877], ["O", 0.0702, 0.9593, 0.8877], ["O", 0.3289, 0.1362, 0.9633], ["Mg", 0.7609, 0.2751, 0.9327], ["O", 0.1419, 0.3075, 0.635], ["O", 0.5364, 0.0736, 0.818], ["O", 0.1561, 0.3253, 0.9613], ["O", 0.6763, 0.346, 0.959], ["Mg", 0.6676, 0.503, 0.9432], ["O", 0.1641, 0.8259, 0.6405], ["O", 0.9911, 0.979, 0.6347], ["O", 0.4897, 0.9817, 0.6365], ["Mg", 0.0095, 0.6669, 0.6608], ["O", 0.5595, 0.311, 0.8718], ["O", 0.7403, 0.5357, 0.6946], ["Mg", 0.5028, 0.3255, 0.6536], ["Mg", 0.1774, 0.6019, 0.8344], ["O", 0.6556, 0.0999, 0.9093], ["O", 0.4906, 0.4908, 0.6362], ["O", 0.1321, 0.4985, 0.6963], ["O", 0.6285, 0.3305, 0.8173], ["Mg", 0.6296, 0.9786, 0.9435], ["O", 0.4483, 0.9732, 0.8767], ["O", 0.3185, 0.0035, 0.9195], ["Mg", 0.8324, 0.8491, 0.9433], ["O", 0.9863, 0.9998, 0.9624], ["O", 0.4995, 0.4954, 0.9601], ["O", 0.9551, 0.8542, 0.8327], ["O", 0.0278, 0.6592, 0.902], ["O", 0.982, 0.4317, 0.7399], ["O", 0.8564, 0.0576, 0.8034], ["O", 0.4936, 0.3484, 0.6939], ["Mg", 0.9122, 0.973, 0.7177], ["O", 0.2894, 0.0546, 0.8444], ["O", 0.5285, 0.8459, 0.9107], ["P", 0.4532, 0.7182, 0.7508], ["Mg", 0.1769, 0.5083, 0.9437], ["P", 0.5739, 0.9688, 0.8893], ["Mg", 0.7558, 0.41, 0.8543], ["Mg", 0.1367, 0.4723, 0.7675], ["O", 0.4611, 0.0014, 0.9622], ["O", 0.0115, 0.6312, 0.7055], ["O", 0.3455, 0.5648, 0.7435], ["O", 0.3309, 0.1626, 0.6371], ["O", 0.3728, 0.2847, 0.9021], ["O", 0.6913, 0.7501, 0.8309], ["O", 0.9154, 0.0851, 0.7512], ["P", 0.9974, 0.4817, 0.7085], ["Mg", 0.0048, 0.7648, 0.7359], ["O", 0.6484, 0.3344, 0.7322], ["O", 0.8675, 0.8441, 0.6788], ["O", 0.6559, 0.8263, 0.9595], ["O", 0.8189, 0.4146, 0.9005], ["O", 0.0029, 0.501, 0.6394], ["P", 0.6127, 0.9589, 0.7131], ["Mg", 0.7018, 0.6692, 0.7649], ["O", 0.815, 0.619, 0.8504], ["O", 0.9858, 0.4982, 0.8603], ["O", 0.7816, 0.2457, 0.8353], ["O", 0.8424, 0.68, 0.9572], ["Mg", 0.7058, 0.694, 0.702], ["Mg", 0.8211, 0.3293, 0.6536], ["Mg", 0.3371, 0.9852, 0.6577], ["O", 0.0559, 0.443, 0.9072], ["O", 0.1034, 0.9735, 0.7285], ["Mg", 0.1928, 0.0169, 0.7678], ["O", 0.1116, 0.5822, 0.7948], ["O", 0.5612, 0.6763, 0.6738], ["O", 0.8132, 0.6636, 0.7979], ["Mg", 0.3694, 0.104, 0.8831], ["O", 0.6406, 0.0604, 0.7374], ["O", 0.3345, 0.6696, 0.9617], ["Mg", 0.3281, 0.3519, 0.9391], ["Mg", 0.4149, 0.1916, 0.8159], ["P", 0.3413, 0.4261, 0.8368], ["O", 0.4151, 0.5248, 0.8129], ["P", 0.4391, 0.567, 0.6575], ["Mg", 0.0252, 0.6934, 0.9438], ["O", 0.8306, 0.7776, 0.7348], ["Mg", 0.0311, 0.7814, 0.8662], ["P", 0.503, 0.3966, 0.8862], ["O", 0.1936, 0.8677, 0.9626], ["O", 0.5147, 0.9576, 0.6906], ["Mg", 0.1556, 0.1566, 0.6517], ["O", 0.7174, 0.2251, 0.7819], ["O", 0.1439, 0.7628, 0.8372], ["O", 0.3563, 0.6223, 0.6393], ["O", 0.8552, 0.7122, 0.636]]}, "definitions": "The barrier for holes is the channel's valence edge less the insulator's, and that for electrons is the insulator's conduction edge less the channel's. By our own rule, the glass's valence edge passes over one filled level for every 20 anions, which in oxides usually puts it 0.2 to 0.7 eV under the highest, and with nitrogen can put it further. Its conduction edge passes over up to as many empty levels that are spread over fewer than ten atoms.", "run_times": ["r²SCAN and HSE06 on the channel's crystal (4 atoms): 11 s on 16 vCPUs (Intel Xeon).", "melt, quench and vibrations of the glass with PET-MAD, 6 runs (115 atoms): 2,301 to 2,423 s each on 4 vCPUs (AMD EPYC).", "r²SCAN relaxation of the glass in the DFT code, 6 runs (115 atoms): 158 to 1,501 s each on 16 vCPUs (Intel Xeon).", "levels of the glass in the DFT code, once with HSE06 and twice with dielectric-dependent PBE0, 6 runs (115 atoms): 297 to 558 s each on 16 vCPUs (Intel Xeon).", "melt and quench of the insulator on the channel with PET-MAD, 10 runs (307 atoms): 1,488 to 4,299 s each on 16 vCPUs (AMD EPYC).", "r²SCAN relaxation of the stack in the DFT code, 10 runs (397 atoms): 454 to 1,631 s each on 16 vCPUs (Intel Xeon)."]}